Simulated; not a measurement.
{"formula": "Dy2ZnS4", "space_group": "Pnma", "property": "point defect", "of": {"defect": "interstitial H"}, "method": {"name": "DD-RSH-CAM supercell at one k-point, with the atoms held where r²SCAN left them after a search in PBEsol, and corrected for its size", "program": "VASP 6.6.1, with our DFT code for the band gap and the permittivities, and pydefect 0.10.1 for the correction", "known_error": "Hydrogen's levels were 0.13 eV from measured ones on average in eight semiconductors, though in wide gaps it came out deep where a shallow state is also seen."}, "notes": ["Charges from +1 to −1 were calculated, in a supercell of 56 atoms whose images lie 10.1 Å apart. There, at one mean-value k-point, away from Γ, VASP relaxed eleven defect structures with PBEsol, and then, with r²SCAN, the best at each charge that the defect held. A relaxation stops, often at its first step in the second functional, once it is predicted to gain under 4 meV more in the first or 8 meV in the second, and that gain is counted. One that runs out of steps may have up to 50 meV left. The size correction (after Kumagai and Oba) uses a static permittivity of 12.2 to 14.8 by axis.", "VASP then ran DD-RSH-CAM on two of the defect's structures and on the perfect cell, with the atoms held. Those are the states that were stable in r²SCAN or might become so, and the hybrid hasn't tested any other charge. The valence-band top is the perfect cell's highest level, moved by r²SCAN's step from its k-point to the true top, and the gap of 3.9 eV is DD-RSH-CAM's by our DFT code. The 4f electrons of Dy are held in the core, so any band edge, level or trapping that they would bring is left out. DD-RSH-CAM's share of exact exchange falls from 100% at short range to 18% at long range, which is the inverse of the crystal's electronic permittivity, and is half way between at 0.4 Å.", "Only its likeliest places were calculated, so a lower one may have been missed. Only the nearest neighbours are listed, so longer bonds may be left out.", "The remaining notes are on the crystal's structure and ground state.", "Dy is calculated as trivalent, with its 4f electrons held in the core, so their moment and levels are left out. Its PAW file is pslibrary's, regenerated with an added f projector that was set by agreement with VASP.", "The gap in r²SCAN is usually too narrow, but the 4f levels that are left out, above all Pr's and Tb's, can really lie inside a wide gap, and make the real one narrower still."], "caution": "Some of these results are doubtful; see the notes after them.", "values": {"host_band_gap_eV": 3.85, "stable_charges": null, "transition_levels": [{"charges": "+1/-1", "above_valence_band_eV": null, "below_conduction_band_eV": null}]}, "structure": {"cell": {"a": 13.49, "b": 7.879, "c": 6.301}, "sites": [["Dy", "4a", 0, 0, 0], ["Dy", "4c", 0.2336, 0.25, 0.4939], ["Zn", "4c", 0.4081, 0.25, 0.911], ["S", "4c", 0.069, 0.25, 0.7419], ["S", "4c", 0.4098, 0.25, 0.2731], ["S", "8d", 0.1681, 0.5154, 0.2454]], "relaxed_in": "r²SCAN", "starting_structure": "a calculated one from the Materials Project"}, "ground_state": {"method": "r²SCAN", "program": "our DFT code", "energy_above_hull_meV_per_atom": 19, "magnetic_order_without_4f_moments": "none"}, "notes_on_the_results": {"notes": ["As the Fermi level rises through the gap, the defect's charge seems to go from +1 to −1. (+1/−1) isn't settled: at a charge of 0, the search for a trapped electron found only one that has at most a quarter of its orbital on any one atom, and whose depth this method can't give. Whatever that state's energy, the charges +1 and −1 cross 2.45 eV above the valence-band top and 1.41 eV below the conduction-band bottom, so the donor level is at least that deep. The charge of −1 may not be stable at all, since the state at a charge of 0 may lie lower.", "Counting from the valence-band top, the study from r²SCAN's energies, in HSE06's gap of 3.3 eV, has (+1/−1) unsettled at 1.99 eV.", "At a charge of +1, it has 1 S at 1.34 Å. At a charge of −1, it has 3 Dy at 2.24 to 2.32 Å and 3 S at 2.72 Å.", "The remaining notes are on the crystal's structure and ground state.", "Learned potentials relaxed some other structures of this formula and put them higher, and DFT didn't calculate them, so one may still be lower."]}, "run_times": {"this_property": ["Our DFT code, r²SCAN DFPT permittivity and Born charges with their ground state (28 atoms, 24 k-points, 192-point k-mesh for the field's response in a reduced basis): 10 min on 16 vCPUs (Intel Xeon).", "Our DFT code, RPA@r²SCAN dielectric matrix at one q-point with its ground state (28 atoms, 2 k-points, 2,794 empty bands, 100 eV screening cutoff): 3.7 min on 16 vCPUs (AMD EPYC).", "Our DFT code, DD-RSH-CAM single point (28 atoms, 18 k-points): 2.8 min on 32 vCPUs (Intel Xeon).", "Our DFT code, r²SCAN single point (28 atoms, 18 k-points): 33 s on 4 vCPUs (Intel Xeon).", "Our DFT code, HSE06 single point (28 atoms, 18 k-points): 2.7 min on 32 vCPUs (Intel Xeon).", "Our DFT code, r²SCAN single point with band energies (28 atoms, 32 k-points, bands at 4 k-points): 10 s on 16 vCPUs (AMD EPYC).", "Our DFT code, r²SCAN DFPT Γ-point phonons, permittivity and Born charges with their ground state (28 atoms, 24 k-points, 192-point k-mesh for the field's response in a reduced basis): 13 min on 16 vCPUs (AMD EPYC).", "pydefect, finite-size charge corrections, 17 runs: 2 to 3 s each on 4 vCPUs, summing to 49 s.", "Its runs, timed or not, include those on the perfect crystal, and the semilocal search for the defect's structures."]}}